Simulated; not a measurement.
{"formula": "RbPdPu2S4", "space_group": "Cmcm", "property": "Bader charges", "method": {"name": "r²SCAN, with Bader's analysis of the density", "program": "our DFT code", "known_error": "In our tests on over 100 crystals, our DFT code's and VASP's mean charges of an element differed by 0.01 e in the median, and by about 0.3 e at most, in perchlorates, where our DFT code's match a calculation with all the electrons."}, "notes": ["Sites are numbered by element in the order of the structure's list, and are given only where an element's atoms differ by 0.05 e or more.", "A Bader charge is not an oxidation state: in a salt it's usually smaller, and in an alloy it also counts how the atoms share the space.", "Our own script averages the atoms' charges, and gives any maximum of the density on a bond between two like atoms of a non-metal or metalloid to those atoms.", "Electrons between the atoms, as in an electride, count as an atom's unless the density has a maximum there.", "The values leave out spin–orbit coupling.", "The remaining notes are on the crystal's structure and ground state.", "A partly filled 5f shell has several states in r²SCAN, and a calculation can end in one that is up to 0.1 eV per atom above the lowest, with another gap and another ranking of the magnetic orders. In our tests, r²SCAN's volumes for metals with moments on plutonium ran from 6% too small to 10% too large.", "The ground state's moments on plutonium are the spins alone, without the orbital moments that spin–orbit coupling brings. The real moments on plutonium, and their order, may be quite different, and in many such metals they vanish.", "DFT can miss strong correlation in the 5f bands of plutonium, so the real states at the Fermi level may be quite different.", "r²SCAN can give a metal moments that are too large, or that the real one lacks, and can choose the wrong order."], "caution": "The crystal's structure or ground state is in some doubt; see the notes after the results.", "structure": {"cell": {"a": 4.037, "b": 14.004, "c": 13.948}, "sites": [["Rb", "4c", 0, 0.1101, 0.25], ["Pd", "4c", 0, 0.8385, 0.25], ["Pu", "8f", 0, 0.3667, 0.0637], ["S", "4a", 0, 0, 0], ["S", "4c", 0, 0.4303, 0.25], ["S", "8f", 0, 0.2617, 0.6045]], "relaxed_in": "r²SCAN", "starting_structure": "a calculated one from the Alexandria database"}, "values": {"mean_charges_e": {"Rb": 0.81, "Pd": 0.05, "Pu": 1.81, "S": -1.12}, "charges_of_unlike_sites_e": {"S1": -1.29, "S2": -0.94, "S3": -1.12}, "mean_basin_volumes_Å3": {"Rb": 25.9, "Pd": 19.5, "Pu": 20.3, "S": 27.8}}, "ground_state": {"method": "r²SCAN", "program": "our DFT code", "energy_above_hull_meV_per_atom": 26, "magnetic_order": "ferrimagnetic", "kind_of_order_is_decided_in_this_method": false}, "notes_on_the_results": {"notes": ["The remaining notes are on the crystal's structure and ground state.", "The magnetic order is undecided, since the lowest states are too close to rank with confidence.", "Spin–orbit coupling takes the ground state's density of states at the Fermi level from 0.57 to 0.78 per eV per atom. So large a change may come from a sharp peak, and is then unreliable."]}, "run_times": {"this_property": ["Our DFT code, r²SCAN single point with Bader charges (16 atoms, 240 k-points, spin-polarised): 12 min on 16 vCPUs (Intel Xeon)."]}}